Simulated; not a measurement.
{"formula": "CuHf2F11", "space_group": "C2/c", "property": "orbital make-up of the electronic states", "method": {"name": "r²SCAN, with Löwdin's projections of the states", "program": "our DFT code", "known_error": "In our tests on 61 crystals, our DFT code and VASP agreed within 0.05 eV on a centre and 1 point on a share nine times in ten, but another choice of orbitals often changes a share by 10 to 60% of itself, and typically moves a centre by 0.1 eV, or by 0.3 for an early metal's d and 0.7 for a metal's p."}, "notes": ["Our DFT code projects the states on free atoms' orbitals, made orthogonal by Löwdin's method, and our own script averages over energy, so counts and shares are approximate.", "A shell's centre is the mean energy of the middle 80% of its filled states, over all its element's atoms, and its marks are the means around their 10% and 90% points. Its count includes its share of the bonds, so a formally empty shell has one too.", "What a shell has below the lowest energy that is counted, as in the 2s bands of N, O and F, is left out, so its count can be short.", "Energies are from the valence-band top, and states are counted down to −12 eV. A shell may have gaps between its marks, so its centre is a mean and needn't be a level. Weight in a distant band can pull a mark far out, and the centre too.", "The shares of the highest filled and the lowest empty state are means over any states that are degenerate with them. Those within 0.3 eV can differ, since a flatter band nearby can outweigh that state.", "The rest of the states lies in shells that aren't named, such as most elements' outer s, or in no orbital, as between the atoms. Most metals' empty p shells aren't projected on, so their neighbours' counts and shares take in part of that weight.", "These states are calculated without spin–orbit coupling, which would split Hf 5d.", "The remaining notes are on the crystal's structure and ground state.", "r²SCAN can choose the wrong magnetic order, or give one to a crystal that really has none."], "caution": "The crystal's structure or ground state is in some doubt; see the notes after the results.", "structure": {"cell": {"a": 12.851, "b": 8.015, "c": 9.445, "beta": 131.72}, "sites": [["Cu", "4e", 0, 0.1536, 0.25], ["Hf", "8f", 0.2378, 0.347, 0.1918], ["F", "4c", 0.25, 0.25, 0], ["F", "8f", 0.0541, 0.3821, 0.959], ["F", "8f", 0.0998, 0.1513, 0.5106], ["F", "8f", 0.1116, 0.0228, 0.7816], ["F", "8f", 0.1286, 0.307, 0.287], ["F", "8f", 0.2296, 0.4046, 0.7542]], "relaxed_in": "r²SCAN", "starting_structure": "a calculated one from the Alexandria database"}, "values": {"filled_shells": {"Cu 3d": {"electrons_per_atom": 8.6, "centre_eV": -3.74, "lower_mark_eV": -5.9, "upper_mark_eV": -1.2}, "Hf 5d": {"electrons_per_atom": 1.4, "centre_eV": -3.29, "lower_mark_eV": -4.8, "upper_mark_eV": -1.4}, "F 2p": {"electrons_per_atom": 5.6, "centre_eV": -2.16, "lower_mark_eV": -4.5, "upper_mark_eV": -0.7}}, "shares_within_0.3_eV_of_the_valence_band_top_percent": {"F 2p": 98, "Hf 5d": 1, "Cu 3d": 1, "the rest": 1}, "shares_within_0.3_eV_of_the_conduction_band_bottom_percent": {"Cu 3d": 59, "F 2p": 36, "Hf 5d": 2, "the rest": 4}, "shares_of_the_highest_filled_state_percent": {"F 2p": 98, "Hf 5d": 1, "the rest": 1}, "shares_of_the_lowest_empty_state_percent": {"Cu 3d": 62, "F 2p": 31, "Hf 5d": 3, "the rest": 5}, "other_spins_edge_below_the_valence_band_top_eV": 0.03, "other_spins_edge_above_the_conduction_band_bottom_eV": 5.72, "top_and_bottom_have_opposite_spins": false}, "ground_state": {"method": "r²SCAN", "program": "our DFT code", "energy_above_hull_meV_per_atom": 75, "magnetic_order": "ferromagnetic", "kind_of_order_is_decided_in_this_method": false}, "notes_on_the_results": {"notes": ["The remaining notes are on the crystal's structure and ground state.", "The magnetic order is undecided, since the lowest states are too close to rank with confidence.", "The gap depends on the order: in r²SCAN and on the same k-points, another state, with opposed spins and no net moment, has a gap that is 0.13 eV wider.", "Without a U, the gap in r²SCAN of a compound with moments on an open d shell can be several times too narrow."]}, "run_times": {"this_property": ["Our DFT code, r²SCAN single point with density of states (28 atoms, 4×4×4 k-mesh, 9×9×9 k-mesh for the density of states, spin-polarised): 3.4 min on 16 vCPUs (AMD EPYC)."]}}